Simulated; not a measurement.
{"formula": "Al8Si", "space_group": "I4/mmm", "property": "plasma frequency and Fermi velocity", "method": {"name": "r²SCAN", "program": "The DFT code and BoltzTraP2 26.3.1", "known_error": "In our tests on 28 metals, its plasma frequencies missed the measured ones by 13% in the median and were mostly too high, most of all in the magnets Fe and FeSn, at 1.7 and 2.6 times the measured."}, "notes": ["BoltzTraP2 interpolated the bands from 7017 irreducible k-points. The sums over the Fermi surface are at 300 K, without spin–orbit coupling. The plasma frequency is Drude's, unscreened. All electrons are taken to have one mean free path λ, which isn't calculated. Correlations that make electrons heavier are left out."], "structure": {"cell": {"a": 8.403, "c": 3.987}, "sites": [["Al", "8h", 0.3341, 0.3341, 0], ["Al", "8i", 0.3322, 0, 0], ["Si", "2a", 0, 0, 0]], "relaxed_in": "r²SCAN", "starting_structure": "a calculated one from the Alexandria database"}, "values": {"plasma_frequency_eV": 10.59, "rms_fermi_velocity_1e5_m_per_s": 13.5, "resistivity_times_mean_free_path_1e-16_ohm_m2": 6.3, "lowest_plasma_frequency_eV": 10.53, "highest_plasma_frequency_eV": 10.62, "resistivity_times_mean_free_path_along_best_axis_1e-16_ohm_m2": 6.3, "resistivity_times_mean_free_path_along_worst_axis_1e-16_ohm_m2": 6.31}, "ground_state": {"method": "r²SCAN", "program": "dft", "energy_above_hull_meV_per_atom": 64, "magnetic_order": "none"}, "notes_on_the_results": {"notes": ["The plasma frequency is 10.62 eV in the ab plane and 10.53 along c, with a root mean square of 10.59.", "The resistivity times λ is 6.30 × 10⁻¹⁶ Ω m² in the ab plane and 6.31 along c, with a harmonic mean of 6.30."]}, "run_times": {"this_property": ["r²SCAN single point with band energies, 2 runs (9 atoms, 320 k-points): 7 s (bands at 78 k-points) and 8 s (bands at 150 k-points) on 4 vCPUs (AMD EPYC).", "r²SCAN single point with band energies, 12 runs (9 atoms, 320 k-points): from 6 s (bands at 320 k-points) to 20 s (bands at 2,339 k-points) on 16 vCPUs (AMD EPYC), summing to 2.1 min.", "BoltzTraP2, band interpolation and Boltzmann transport, 5 runs (9 atoms, 8 bands): from 15 s (78 irreducible k-points) to 72 s (2,418 irreducible k-points) on 4 vCPUs (AMD EPYC), summing to 2.4 min.", "BoltzTraP2, band interpolation and Boltzmann transport (9 atoms, 8 bands, 7,017 irreducible k-points): 5.8 min on 32 vCPUs (AMD EPYC).", "Together these used 3.8 vCPU-hours."]}}